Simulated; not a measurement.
{"formula": "SrLa", "space_group": "R-3m", "property": "a calculation that gave no result", "of": {"calculation": "magnetocrystalline anisotropy", "settings": {"functional": "r2SCAN", "self-consistent": false}}, "method": {"name": "magnetocrystalline anisotropy, for the crystal as relaxed in r²SCAN", "program": "dft"}, "notes": ["The remaining notes are on the crystal's structure and ground state.", "r²SCAN can give a metal moments that are too large, or that the real one lacks, and can choose the wrong order."], "caution": "The crystal's structure or ground state is in some doubt; see the notes after the results.", "structure": {"cell": {"a": 4.026, "c": 40.181}, "sites": [["Sr", "6c", 0, 0, 0.1207], ["La", "6c", 0, 0, 0.3703]], "relaxed_in": "r²SCAN", "starting_structure": "a calculated one from the Alexandria database"}, "ground_state": {"method": "r²SCAN", "program": "dft", "energy_above_hull_meV_per_atom": 66, "magnetic_order": "ferromagnetic", "kind_of_order_is_decided_in_this_method": false}, "notes_on_the_results": {"notes": ["The anisotropy is not settled, since the spins' response to spin–orbit coupling could not be solved.", "The remaining notes are on the crystal's structure and ground state.", "The magnetic order is undecided, since a rougher run with opposed spins, which are slight within the atomic spheres, ended near or below parallel spins and wasn't followed up."]}, "run_times": {"this_calculation": ["r²SCAN single point with force-theorem magnetic anisotropy, stopped by an error, 2 runs (4 atoms, 256 k-points, spin-polarised): 73 to 95 s each on 16 vCPUs."]}}